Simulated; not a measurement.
{"material": "amorphous SiO₂/largely crystalline HfO₂ with an oxide layer of 50% Hg and 50% Sc", "family": "dipole layers between amorphous silica and largely crystalline hafnia", "design": {"dopant": "Sc", "codopant": "Hg", "share": 50}, "added_cations_1e14_per_cm2": {"Hg": 3.63, "Sc": 3.63}, "method": "Learned potentials made this structure. NEP89 quenched the two films, and PET-MAD relaxed them, and then, with every mass set to 25 u, melted the middle of the stack at 5000 K, held it at 3200 K for 4.5 ps, cooled it to 1400 K in 9 ps and then to 100 K, and relaxed it. r²SCAN at 500 eV (PAW, Γ point, dipole correction) then relaxed it for up to 12 steps, towards 0.12 eV/Å. Atoms tagged 0 stayed where the potentials put them, and those tagged 2 moved as one body. The undoped stacks' and crystalline oxides' values were calculated beforehand in the DFT code, with the same PAW files. A threshold shift is the vacuum step of a blank, which is the same stack with a layer of HfO₂, less this stack's.", "check_against_measurements": "This method missed its check: for six elements, differences between mean shifts were 0.32 V off, where 0.25 was allowed and predicting no change gives 0.44. That supports a large change's direction, and not its size. The other quantities are unchecked. No measured shift was compared for Hg. Measured with Sc alone, in other stacks: −0.05 V for a whole film of its oxide, with fixed charge taken out (Adachi et al., ECS Transactions 11(4), 157, 2007).", "limits": "There is no silicon channel, gate metal or fixed charge, and the layer was put at the interface by hand. The potentials have no explicit long-range electrostatics. PET-MAD's energies favour large dipoles more than r²SCAN's do, so it probably exaggerates differences between layers. The slab's free faces can set its gap. The melt's height is fixed by an assumed volume for each oxide, which the added thickness mostly repeats.", "note": "This is one small glass. Its step scatters from glass to glass by 0.6 to 1.2 V, depending on the layer, so only the mean of many is a prediction. A state's shares are as the DFT code divides it among the atoms, and another division would give other shares.", "zero_of_the_shifts": "The blank only adds HfO₂ to HfO₂, which should shift nothing, yet its vacuum step lies 0.26 ± 0.05 V from that of the stack with no layer, for an unknown cause. So the zero of these shifts is unsure by about that much, and those from the blank were mostly more negative than the measured ones.", "r2SCAN": {"vacuum_step_hafnia_less_silica_eV": -1.442, "slab_gap_eV": 2.024, "highest_filled_state_shares": {"O": 0.94, "Si": 0.03, "Hf": 0.0, "Hg": 0.0, "Sc": 0.02}, "lowest_empty_state_shares": {"O": 0.43, "Si": 0.02, "Hf": 0.02, "Hg": 0.52, "Sc": 0.01}, "threshold_shift_V": 0.339, "largest_force_left_eV_per_angstrom": 0.356, "dopants": {"Hg": {"effective_coordination_number": 2.59, "oxygen_bond_angstrom": 2.199, "share_of_its_oxygens_on_Si": 0.58, "share_of_its_oxygens_on_Hf": 0.5}, "Sc": {"effective_coordination_number": 4.5, "oxygen_bond_angstrom": 2.05, "share_of_its_oxygens_on_Si": 0.67, "share_of_its_oxygens_on_Hf": 0.4}}, "Si_O_Si_bridges": 41, "oxygens_on_one_Si": 14, "O_O_bonds": 1}, "structure_from_the_learned_potentials": {"cell_angstrom": [10.5, 10.5, 29.0], "elements": "O Si O Si O O Si Si O Si O Si O O O O Si O O O O Si Si O O O Si O O O O O Si O O O O Si O O O O Si O O Si Si Si O O O Si O O Si O O O O O O Si Si O O O O O Si Si Si Si O O O O O Hf O Hf O Hf O O O O Hf O O O Hf O O O Hf Hf O O O O O Hf O O O Hf O O O O O Hf Hf Hf Hf Hf Hf O O Hf O O O O Hf Hf O Hf O O Hf O Hf O O O O Hf Hf Hf O O O O Hg Sc Hg Hg O O O O O Sc O O Hg Sc Sc O O O", "tags": "110001111000001110101000011001101010100010010100000011001001111111111100121211121111221212211211111221221222122112122122212212122222111122121211111111111111111111", "positions_angstrom": [[5.654, 7.831, 19.304], [7.97, 4.712, 11.917], [5.775, 4.204, 5.722], [0.482, 7.724, 6.365], [7.397, 4.171, 7.732], [2.91, 3.79, 10.156], [6.463, 1.135, 10.541], [4.27, 7.749, 11.788], [6.906, 4.57, 13.174], [7.151, 4.893, 6.285], [1.87, 5.605, 8.6], [2.647, 4.184, 8.611], [4.549, 8.046, 6.623], [10.038, 4.964, 7.596], [6.84, 2.502, 9.775], [7.224, 5.218, 10.544], [6.377, 6.508, 10.04], [0.224, 9.252, 5.82], [7.462, 7.752, 10.0], [6.677, 8.81, 7.736], [2.866, 10.252, 10.782], [1.114, 0.074, 6.273], [10.056, 5.0, 5.965], [2.691, 8.866, 8.526], [0.391, 0.531, 7.641], [3.558, 3.818, 12.858], [2.382, 3.484, 11.705], [0.072, 7.45, 7.94], [1.223, 1.496, 5.492], [10.382, 6.021, 10.172], [9.838, 1.128, 12.667], [8.544, 4.627, 5.461], [2.224, 8.881, 10.064], [0.797, 4.043, 5.485], [0.812, 6.997, 12.69], [3.434, 2.932, 5.776], [6.737, 10.33, 9.688], [5.918, 7.465, 7.254], [4.088, 4.281, 7.875], [10.306, 6.548, 5.483], [3.834, 7.733, 13.325], [8.363, 1.619, 7.826], [0.286, 5.98, 8.621], [8.728, 3.327, 11.534], [2.669, 10.062, 6.326], [6.757, 5.118, 14.786], [9.507, 0.617, 8.449], [7.537, 9.067, 9.081], [5.611, 6.534, 8.546], [2.092, 7.518, 6.313], [8.942, 9.605, 8.553], [4.738, 3.371, 6.679], [7.469, 1.09, 11.799], [9.648, 1.187, 10.065], [7.131, 2.637, 8.216], [1.788, 3.089, 7.738], [9.165, 5.67, 12.382], [5.706, 2.26, 7.449], [6.842, 6.506, 6.317], [9.859, 2.63, 15.72], [2.963, 7.652, 10.819], [8.944, 1.746, 11.501], [0.969, 2.391, 15.723], [5.304, 6.65, 11.235], [1.879, 1.967, 11.685], [0.704, 9.194, 10.361], [4.95, 1.291, 11.018], [1.129, 4.511, 11.961], [4.167, 0.045, 11.701], [0.192, 5.834, 11.801], [1.808, 2.898, 6.101], [3.081, 8.616, 6.961], [0.603, 8.241, 16.044], [1.958, 8.997, 23.535], [8.922, 0.583, 19.898], [5.458, 8.994, 23.531], [8.95, 5.456, 19.985], [0.048, 6.689, 19.299], [7.068, 10.429, 17.858], [3.709, 2.597, 23.097], [1.996, 2.553, 19.727], [3.639, 1.298, 19.394], [4.138, 2.783, 16.688], [7.14, 5.33, 17.814], [3.711, 4.067, 21.706], [7.21, 4.065, 21.716], [5.522, 4.049, 17.898], [1.967, 6.554, 23.48], [3.656, 5.034, 17.978], [0.208, 4.069, 21.719], [7.208, 2.592, 23.102], [1.251, 9.784, 13.408], [5.366, 2.559, 19.245], [8.958, 6.553, 23.487], [3.721, 6.629, 19.179], [0.328, 1.151, 19.403], [0.271, 10.084, 18.17], [1.819, 7.738, 18.811], [3.188, 2.506, 17.743], [1.962, 3.745, 23.527], [7.212, 1.34, 21.516], [5.349, 9.321, 17.98], [3.717, 6.595, 21.521], [0.201, 1.344, 21.521], [10.499, 5.324, 17.866], [5.461, 5.184, 22.004], [0.206, 9.315, 21.722], [7.211, 6.593, 21.525], [5.428, 0.099, 19.849], [3.707, 9.315, 21.715], [8.956, 3.744, 23.535], [9.005, 3.952, 17.103], [1.714, 3.998, 18.37], [3.71, 7.846, 23.108], [1.854, 9.187, 17.304], [0.208, 7.848, 23.115], [8.958, 5.185, 22.011], [2.028, 0.067, 19.962], [5.46, 1.301, 23.467], [7.209, 7.845, 23.111], [3.707, 1.34, 21.516], [3.638, 10.342, 17.907], [7.211, 9.312, 21.717], [5.46, 6.551, 23.481], [4.465, 7.554, 15.301], [0.207, 2.597, 23.105], [1.918, 2.426, 14.396], [5.459, 10.429, 21.998], [0.21, 6.596, 21.53], [8.956, 8.996, 23.539], [1.957, 10.432, 22.004], [5.456, 3.743, 23.528], [7.277, 6.533, 19.379], [1.58, 3.808, 16.331], [8.17, 4.775, 15.476], [8.866, 7.725, 18.753], [1.957, 1.305, 23.472], [8.957, 10.432, 22.005], [7.114, 1.317, 19.274], [1.962, 5.186, 22.005], [1.906, 5.441, 19.864], [8.955, 1.302, 23.478], [5.723, 9.105, 15.988], [5.444, 5.332, 19.797], [8.992, 9.302, 16.967], [1.569, 7.866, 14.26], [5.337, 2.518, 13.528], [9.154, 0.291, 14.714], [3.974, 0.417, 13.234], [5.04, 9.186, 11.555], [6.191, 6.624, 14.807], [4.034, 7.678, 17.405], [1.374, 0.873, 16.23], [0.901, 0.255, 11.661], [5.534, 4.27, 15.54], [2.988, 6.132, 15.158], [6.246, 0.481, 14.976], [3.209, 4.18, 15.027], [2.435, 0.377, 14.502], [10.411, 2.8, 18.317], [2.943, 9.1, 15.438], [7.531, 2.8, 17.897]]}, "structure_after_r2SCAN": {"cell_angstrom": [10.5, 10.5, 29.0], "elements": "O Si O Si O O Si Si O Si O Si O O O O Si O O O O Si Si O O O Si O O O O O Si O O O O Si O O O O Si O O Si Si Si O O O Si O O Si O O O O O O Si Si O O O O O Si Si Si Si O O O O O Hf O Hf O Hf O O O O Hf O O O Hf O O O Hf Hf O O O O O Hf O O O Hf O O O O O Hf Hf Hf Hf Hf Hf O O Hf O O O O Hf Hf O Hf O O Hf O Hf O O O O Hf Hf Hf O O O O Hg Sc Hg Hg O O O O O Sc O O Hg Sc Sc O O O", "tags": "110001111000001110101000011001101010100010010100000011001001111111111100121211121111221212211211111221221222122112122122212212122222111122121211111111111111111111", "positions_angstrom": [[5.455, 7.414, 19.179], [7.952, 4.632, 11.774], [5.775, 4.204, 5.722], [0.482, 7.724, 6.365], [7.397, 4.171, 7.732], [2.908, 3.811, 10.151], [6.48, 1.127, 10.547], [4.269, 7.63, 11.762], [6.854, 4.335, 12.969], [7.151, 4.893, 6.285], [1.87, 5.605, 8.6], [2.647, 4.184, 8.611], [4.549, 8.046, 6.623], [10.038, 4.964, 7.596], [6.771, 2.493, 9.763], [7.246, 5.185, 10.42], [6.389, 6.492, 10.007], [0.224, 9.252, 5.82], [7.454, 7.752, 10.006], [6.677, 8.81, 7.736], [2.916, 10.148, 10.868], [1.114, 0.074, 6.273], [10.056, 5.0, 5.965], [2.691, 8.866, 8.526], [0.391, 0.531, 7.641], [3.386, 3.707, 12.824], [2.28, 3.422, 11.617], [0.072, 7.45, 7.94], [1.223, 1.496, 5.492], [10.294, 5.956, 10.14], [9.886, 1.183, 12.62], [8.544, 4.627, 5.461], [2.245, 8.828, 10.063], [0.797, 4.043, 5.485], [0.727, 6.942, 12.555], [3.434, 2.932, 5.776], [6.714, 10.309, 9.712], [5.918, 7.465, 7.254], [4.088, 4.281, 7.875], [10.306, 6.548, 5.483], [3.779, 7.573, 13.275], [8.363, 1.619, 7.826], [0.286, 5.98, 8.621], [8.798, 3.325, 11.331], [2.669, 10.062, 6.326], [6.655, 4.754, 14.591], [9.507, 0.617, 8.449], [7.537, 9.067, 9.081], [5.611, 6.534, 8.546], [2.092, 7.518, 6.313], [8.942, 9.605, 8.553], [4.738, 3.371, 6.679], [7.53, 1.127, 11.763], [9.692, 1.154, 10.028], [7.131, 2.637, 8.216], [1.788, 3.089, 7.738], [9.077, 5.608, 12.37], [5.706, 2.26, 7.449], [6.842, 6.506, 6.317], [9.751, 2.392, 15.554], [3.004, 7.572, 10.751], [9.015, 1.751, 11.419], [0.853, 2.052, 15.571], [5.34, 6.56, 11.234], [1.858, 1.898, 11.511], [0.733, 9.152, 10.374], [4.993, 1.214, 11.149], [1.004, 4.405, 11.917], [4.213, -0.074, 11.77], [0.095, 5.742, 11.742], [1.808, 2.898, 6.101], [3.081, 8.616, 6.961], [0.04, 8.189, 15.952], [1.722, 8.561, 23.3], [8.688, 0.233, 19.692], [5.222, 8.558, 23.296], [8.722, 4.948, 19.71], [-0.177, 6.324, 19.131], [6.965, 9.854, 17.636], [3.473, 2.161, 22.862], [1.78, 2.181, 19.511], [3.419, 0.92, 19.179], [4.004, 2.446, 16.495], [6.934, 4.914, 17.603], [3.475, 3.631, 21.471], [6.975, 3.629, 21.48], [5.32, 3.601, 17.789], [1.731, 6.118, 23.244], [3.466, 4.663, 17.74], [-0.028, 3.634, 21.483], [6.972, 2.156, 22.866], [1.302, 9.636, 13.37], [5.176, 2.127, 19.101], [8.722, 6.117, 23.251], [3.528, 6.197, 19.008], [0.072, 0.864, 19.208], [-0.116, 9.832, 17.994], [1.547, 7.399, 18.601], [3.042, 2.174, 17.558], [1.726, 3.309, 23.292], [6.976, 0.904, 21.28], [5.118, 8.878, 17.833], [3.481, 6.159, 21.286], [-0.035, 0.908, 21.285], [10.327, 5.031, 17.631], [5.225, 4.748, 21.768], [-0.03, 8.879, 21.486], [6.975, 6.157, 21.289], [5.22, -0.331, 19.578], [3.471, 8.879, 21.479], [8.72, 3.308, 23.3], [8.752, 3.736, 17.081], [1.524, 3.648, 18.166], [3.474, 7.41, 22.873], [1.548, 9.002, 17.333], [-0.028, 7.412, 22.88], [8.722, 4.749, 21.776], [1.776, -0.34, 19.647], [5.224, 0.865, 23.232], [6.973, 7.409, 22.876], [3.471, 0.904, 21.28], [3.436, 9.973, 17.698], [6.975, 8.876, 21.482], [5.224, 6.115, 23.246], [4.16, 7.114, 15.199], [-0.029, 2.161, 22.87], [1.819, 2.028, 14.268], [5.224, 9.993, 21.763], [-0.025, 6.16, 21.294], [8.72, 8.56, 23.304], [1.721, 9.996, 21.769], [5.22, 3.307, 23.293], [7.081, 6.144, 19.195], [1.404, 3.493, 16.143], [8.055, 4.426, 15.313], [8.641, 7.327, 18.687], [1.721, 0.869, 23.237], [8.721, 9.996, 21.77], [6.919, 0.857, 19.051], [1.726, 4.75, 21.77], [1.702, 5.07, 19.637], [8.719, 0.866, 23.243], [5.304, 8.75, 15.795], [5.214, 4.886, 19.561], [8.723, 8.954, 16.706], [1.162, 7.76, 14.244], [5.165, 2.328, 13.452], [8.419, 1.126, 14.485], [4.075, 0.33, 13.341], [5.079, 9.073, 11.642], [5.921, 6.171, 14.819], [3.892, 7.251, 17.296], [1.242, 0.594, 16.2], [0.906, 0.196, 11.677], [5.482, 3.685, 15.132], [2.665, 5.807, 14.999], [6.394, -0.359, 14.742], [2.966, 3.88, 14.846], [2.458, 0.043, 14.606], [10.17, 2.532, 18.141], [2.551, 8.658, 15.485], [7.319, 2.374, 17.724]]}, "run_times": ["melt and quench of 2 cells with the learned potential PET-MAD, 64 runs (162 atoms): 2,800 to 8,957 s each on 4 vCPUs (AMD EPYC, Intel Xeon).", "r²SCAN relaxation, 122 runs (162 atoms): 133 to 1,452 s each on 16 vCPUs (AMD EPYC, Intel Xeon).", "HSE06 single point, 2 runs (162 atoms): 422 to 810 s each on 16 vCPUs (AMD EPYC, Intel Xeon)."]}